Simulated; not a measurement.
{"formula": "Na2VCl5", "space_group": "C2/m", "property": "electric field gradients and quadrupole couplings", "method": {"name": "r²SCAN+U+rVV10 (U = 1 eV on V)", "program": "dft", "known_error": "In our tests on 74 crystals, none a known magnet or with a U, 83 quadrupole couplings lay typically 10% from the measured ones, but small ones can be far off, and in four salts with nearly degenerate d orbitals Fe's Mössbauer splittings were mostly 1.6 to 3 times too large."}, "notes": ["The gradients are for atoms at rest. Vzz is the tensor's principal value of largest size. A coupling is the size of eQVzz/h, for the isotope's tabulated quadrupole moment Q (Stone, IAEA, INDC(NDS)-0833, 2021). A site's number counts its element's sites in the structure's order.", "The gradients are those of the magnetic state, whose order, uneven filling of the orbitals or slight distortion can give a site a gradient or an asymmetry that the structure's symmetry forbids. Where it makes a site's atoms differ, the largest is given. An NQR line leaves out the hyperfine field of that order, which would split it.", "The remaining notes are on the crystal's structure and ground state.", "In our tests on five chlorides and bromides, the gap in r²SCAN with a U was up to 1.5 eV too narrow.", "r²SCAN+U+rVV10 can choose the wrong magnetic order, or give one to a crystal that really has none."], "caution": "The crystal's structure or ground state is in some doubt; see the notes after the results.", "values": {"sites": {"Na": {"Vzz_1e21_V_per_m2": -0.52, "asymmetry": 0.76, "isotope": "23Na", "quadrupole_coupling_size_MHz": 1.32, "highest_NQR_line_MHz": 0.718}, "V": {"Vzz_1e21_V_per_m2": -3.27, "asymmetry": 0.41, "isotope": "51V", "quadrupole_coupling_size_MHz": 4.11, "highest_NQR_line_MHz": 0.866}, "Cl1": {"Vzz_1e21_V_per_m2": 14.8, "asymmetry": 0.44, "Vzz_axis": "along b (towards a neighbouring V)", "isotope": "35Cl", "quadrupole_coupling_size_MHz": 29.3, "highest_NQR_line_MHz": 15.1}, "Cl2": {"Vzz_1e21_V_per_m2": 10.5, "asymmetry": 0.52, "Vzz_axis": "towards a neighbouring V", "isotope": "35Cl", "quadrupole_coupling_size_MHz": 20.8, "highest_NQR_line_MHz": 10.9}, "Cl3": {"Vzz_1e21_V_per_m2": 8.75, "asymmetry": 0.06, "Vzz_axis": "towards a neighbouring V", "isotope": "35Cl", "quadrupole_coupling_size_MHz": 17.3, "highest_NQR_line_MHz": 8.65}}}, "structure": {"cell": {"a": 11.976, "b": 5.156, "c": 8.062, "beta": 127.39}, "sites": [["Na", "4i", 0.2029, 0, 0.7562], ["V", "2a", 0, 0, 0], ["Cl", "2b", 0, 0.5, 0], ["Cl", "4i", 0.0587, 0, 0.3348], ["Cl", "4i", 0.2415, 0, 0.1501]], "relaxed_in": "r²SCAN+U+rVV10 (U = 1 eV on V)", "starting_structure": "a calculated one from the Alexandria database"}, "ground_state": {"method": "r²SCAN+U+rVV10", "program": "dft", "energy_above_hull_meV_per_atom": 62, "magnetic_order": "antiferromagnetic"}, "notes_on_the_results": {"notes": ["By Löwdin's projections, Cl1's p orbital along the axis of Vzz holds 1.72 electrons, and the two across it 1.95 each on average; Cl2's p orbital along the axis of Vzz holds 1.74 electrons, and the two across it 1.92 each on average; Cl3's p orbital along the axis of Vzz holds 1.76 electrons, and the two across it 1.92 each on average. These counts move charge from anions to cations, so they compare only between sites with like neighbours, and to about 0.03 electron. In our tests such counts followed large changes of a gradient, but not always those of about 10%.", "The remaining notes are on the crystal's structure and ground state.", "The electrons with a U may settle in several states, and this is the lowest that a search found in this cell."]}, "run_times": {"this_property": ["r²SCAN+U+rVV10 single point with electric field gradients (16 atoms, 96 k-points, spin-polarised): 33 s on 16 vCPUs (Intel Xeon).", "r²SCAN+U+rVV10 single point (16 atoms, 96 k-points, spin-polarised): 45 s on 16 vCPUs (Intel Xeon).", "Together these used 21 vCPU-minutes."]}}